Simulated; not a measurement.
{"series": "A radical takes an atom from the surface (the surface: 4H-SiC(000-1), with one H on each top C atom; the site: 1; the bond: to H; the atom's end groups: H; the atom's bonds to the solid: 3)", "what_changes": "the etchant", "about": "These values are gathered from the members' own records, and the series may have further members that aren't given here. A pair of members is compared in the methods that have both. The methods disagree on it if two put it in opposite orders, each by more than any stated margin, and it's otherwise too close to tell if one is within that margin. Signs are counted likewise. A percentage is null where the mean size is within the margin. Agreement between methods doesn't show that they're right.", "quantities": [{"quantity": "the largest rise on the whole way from the reactants to the products, any desorption included, in eV", "methods_and_checks": ["Plane-wave PAW DFT on slabs in the DFT code, with no zero-point terms. A learned potential proposed the structures, r²SCAN+rVV10 converged them, and any other method is a single point on those. For five abstractions of H from silanes and germane by H or Br atoms in the gas, whose measured activation energies are 0.03 to 0.22 eV, r²SCAN+rVV10 and HSE06-D3(BJ) gave no barrier, and CCSD(T) on r²SCAN+rVV10's paths was 67% too low, so all missed our mark. RPBE has no dispersion term, so can put a state that dispersion binds, as it does a large adsorbed molecule, far too high. The methods' agreement is therefore also counted without it. A value “on a cluster” is a hybrid's on the slab, corrected to the named method on a cluster that is cut from it, and so isn't independent of that hybrid's."], "members": [{"member": "Br", "note": "No saddle was found. Its own record lists a doubt. It rests on a state in which the gas has taken part of an electron from the slab with no covalent bond, which semilocal DFT probably puts too low.", "r²SCAN+rVV10": 1.31, "HSE06-D3(BJ)": 1.14, "rev-vdW-DF2": 1.48, "RPBE": 1.14}, {"member": "Cl", "note": "No saddle was found. Its own record lists a doubt. It rests on a state in which the gas has taken part of an electron from the slab with no covalent bond, which semilocal DFT probably puts too low.", "r²SCAN+rVV10": 0.95, "HSE06-D3(BJ)": 0.69, "rev-vdW-DF2": 1.15, "RPBE": 0.81}, {"member": "F", "note": "A path with no barrier was found. The rise from the adsorbed complex is unknown."}, {"member": "I", "note": "No saddle was found. Its own record lists a doubt. It rests on a state in which the gas has taken part of an electron from the slab with no covalent bond, which semilocal DFT probably puts too low.", "r²SCAN+rVV10": 1.66, "HSE06-D3(BJ)": 1.61, "rev-vdW-DF2": 1.77, "RPBE": 1.43}, {"member": "O", "note": "Its own record lists a doubt.", "r²SCAN+rVV10": 0.42, "HSE06-D3(BJ)": 0.31, "rev-vdW-DF2": 0.65, "RPBE": 0.32}, {"member": "OH", "note": "No saddle was found. Its own record lists a doubt.", "r²SCAN+rVV10": 0.32, "CCSD(T) on a cluster": 0.27, "HSE06-D3(BJ)": 0.31, "rev-vdW-DF2": 0.32, "RPBE": 0.08, "ωB97M-V on a cluster": 0.28}], "agreement": {"margin": 0.03, "all methods but RPBE and CCSD(T) on a cluster and ωB97M-V on a cluster": {"on_each_member's_sign": {"agree": 5, "disagree": 0}, "on_each_pair's_order": {"agree": 9, "disagree": 0, "too_close_to_tell": 1}}, "all methods": {"on_each_member's_sign": {"agree": 5, "disagree": 0}, "on_each_pair's_order": {"agree": 9, "disagree": 0, "too_close_to_tell": 1}}, "HSE06-D3(BJ) against r²SCAN+rVV10": {"on_each_member's_sign": {"agree": 5, "disagree": 0}, "on_each_pair's_order": {"agree": 9, "disagree": 0, "too_close_to_tell": 1}, "mean_difference": -0.12, "mean_absolute_difference_as_percent_of_the_mean_size": 12.9, "mean_absolute_difference_in_changes_between_members_as_percent_of_their_mean_size": 17.4}, "rev-vdW-DF2 against r²SCAN+rVV10": {"on_each_member's_sign": {"agree": 5, "disagree": 0}, "on_each_pair's_order": {"agree": 10, "disagree": 0}, "mean_difference": 0.142, "mean_absolute_difference_as_percent_of_the_mean_size": 15.2, "mean_absolute_difference_in_changes_between_members_as_percent_of_their_mean_size": 15.4}, "RPBE against r²SCAN+rVV10": {"on_each_member's_sign": {"agree": 5, "disagree": 0}, "on_each_pair's_order": {"agree": 10, "disagree": 0}, "mean_difference": -0.176, "mean_absolute_difference_as_percent_of_the_mean_size": 18.9, "mean_absolute_difference_in_changes_between_members_as_percent_of_their_mean_size": 10.4}}}, {"quantity": "the adsorption energy, in eV", "methods_and_checks": ["Plane-wave PAW DFT on slabs in the DFT code, with no zero-point terms. A learned potential proposed the structures, r²SCAN+rVV10 converged them, and any other method is a single point on those. For five abstractions of H from silanes and germane by H or Br atoms in the gas, whose measured activation energies are 0.03 to 0.22 eV, r²SCAN+rVV10 and HSE06-D3(BJ) gave no barrier, and CCSD(T) on r²SCAN+rVV10's paths was 67% too low, so all missed our mark. RPBE has no dispersion term, so can put a state that dispersion binds, as it does a large adsorbed molecule, far too high. The methods' agreement is therefore also counted without it. A value “on a cluster” is a hybrid's on the slab, corrected to the named method on a cluster that is cut from it, and so isn't independent of that hybrid's."], "members": [{"member": "Br", "note": "Its own record lists a doubt. It rests on a state in which the gas has taken part of an electron from the slab with no covalent bond, which semilocal DFT probably puts too low.", "r²SCAN+rVV10": -0.94, "HSE06-D3(BJ)": -0.64, "rev-vdW-DF2": -1.08, "RPBE": -0.77}, {"member": "Cl", "note": "Its own record lists a doubt. It rests on a state in which the gas has taken part of an electron from the slab with no covalent bond, which semilocal DFT probably puts too low.", "r²SCAN+rVV10": -1.16, "HSE06-D3(BJ)": -0.79, "rev-vdW-DF2": -1.34, "RPBE": -1.05}, {"member": "F", "note": "Its own record lists a doubt. It rests on a state in which the gas has taken part of an electron from the slab with no covalent bond, which semilocal DFT probably puts too low.", "r²SCAN+rVV10": -1.55, "HSE06-D3(BJ)": -0.97, "rev-vdW-DF2": -2.02, "RPBE": -1.65}, {"member": "I", "note": "Its own record lists a doubt. It rests on a state in which the gas has taken part of an electron from the slab with no covalent bond, which semilocal DFT probably puts too low.", "r²SCAN+rVV10": -0.69, "HSE06-D3(BJ)": -0.54, "rev-vdW-DF2": -0.82, "RPBE": -0.5}, {"member": "O", "note": "Its own record lists a doubt. It rests on a state in which the gas has taken part of an electron from the slab with no covalent bond, which semilocal DFT probably puts too low.", "r²SCAN+rVV10": -0.38, "HSE06-D3(BJ)": -0.11, "rev-vdW-DF2": -0.65, "RPBE": -0.37}, {"member": "OH", "note": "Its own record lists a doubt. It rests on a state in which the gas has taken part of an electron from the slab with no covalent bond, which semilocal DFT probably puts too low.", "r²SCAN+rVV10": -0.39, "CCSD(T) on a cluster": -0.08, "HSE06-D3(BJ)": -0.08, "rev-vdW-DF2": -0.76, "RPBE": -0.48, "ωB97M-V on a cluster": -0.08}], "agreement": {"margin": 0.03, "all methods but RPBE and CCSD(T) on a cluster and ωB97M-V on a cluster": {"on_each_member's_sign": {"agree": 6, "disagree": 0}, "on_each_pair's_order": {"agree": 14, "disagree": 0, "too_close_to_tell": 1}}, "all methods": {"on_each_member's_sign": {"agree": 6, "disagree": 0}, "on_each_pair's_order": {"agree": 13, "disagree": 0, "too_close_to_tell": 2}}, "HSE06-D3(BJ) against r²SCAN+rVV10": {"on_each_member's_sign": {"agree": 6, "disagree": 0}, "on_each_pair's_order": {"agree": 14, "disagree": 0, "too_close_to_tell": 1}, "mean_difference": 0.33, "mean_absolute_difference_as_percent_of_the_mean_size": 38.7, "mean_absolute_difference_in_changes_between_members_as_percent_of_their_mean_size": 29.3}, "rev-vdW-DF2 against r²SCAN+rVV10": {"on_each_member's_sign": {"agree": 6, "disagree": 0}, "on_each_pair's_order": {"agree": 14, "disagree": 0, "too_close_to_tell": 1}, "mean_difference": -0.26, "mean_absolute_difference_as_percent_of_the_mean_size": 30.5, "mean_absolute_difference_in_changes_between_members_as_percent_of_their_mean_size": 29.5}, "RPBE against r²SCAN+rVV10": {"on_each_member's_sign": {"agree": 6, "disagree": 0}, "on_each_pair's_order": {"agree": 13, "disagree": 0, "too_close_to_tell": 2}, "mean_difference": 0.0483, "mean_absolute_difference_as_percent_of_the_mean_size": 13.1, "mean_absolute_difference_in_changes_between_members_as_percent_of_their_mean_size": 27.7}}}, {"quantity": "the reaction energy, in eV", "methods_and_checks": ["Plane-wave PAW DFT on slabs in the DFT code, with no zero-point terms. A learned potential proposed the structures, r²SCAN+rVV10 converged them, and any other method is a single point on those. For five abstractions of H from silanes and germane by H or Br atoms in the gas, whose measured activation energies are 0.03 to 0.22 eV, r²SCAN+rVV10 and HSE06-D3(BJ) gave no barrier, and CCSD(T) on r²SCAN+rVV10's paths was 67% too low, so all missed our mark. RPBE has no dispersion term, so can put a state that dispersion binds, as it does a large adsorbed molecule, far too high. The methods' agreement is therefore also counted without it. A value “on a cluster” is a hybrid's on the slab, corrected to the named method on a cluster that is cut from it, and so isn't independent of that hybrid's."], "members": [{"member": "Br", "note": "Its own record lists a doubt.", "r²SCAN+rVV10": 0.37, "CCSD(T) on a cluster": 0.6, "HSE06-D3(BJ)": 0.5, "rev-vdW-DF2": 0.4, "RPBE": 0.37, "ωB97M-V on a cluster": 0.66}, {"member": "Cl", "note": "Its own record lists a doubt.", "r²SCAN+rVV10": -0.21, "CCSD(T) on a cluster": 0.02, "HSE06-D3(BJ)": -0.1, "rev-vdW-DF2": -0.19, "RPBE": -0.24, "ωB97M-V on a cluster": -0.03}, {"member": "F", "note": "Its own record lists a doubt.", "r²SCAN+rVV10": -1.61, "CCSD(T) on a cluster": -1.49, "HSE06-D3(BJ)": -1.49, "rev-vdW-DF2": -1.81, "RPBE": -1.72, "ωB97M-V on a cluster": -1.45}, {"member": "I", "note": "Its own record lists a doubt.", "r²SCAN+rVV10": 0.97, "CCSD(T) on a cluster": 1.16, "HSE06-D3(BJ)": 1.07, "rev-vdW-DF2": 0.96, "RPBE": 0.93, "ωB97M-V on a cluster": 1.24}, {"member": "O", "note": "Its own record lists a doubt.", "r²SCAN+rVV10": -0.32, "HSE06-D3(BJ)": -0.14, "rev-vdW-DF2": -0.33, "RPBE": -0.37}, {"member": "OH", "note": "Its own record lists a doubt.", "r²SCAN+rVV10": -0.88, "CCSD(T) on a cluster": -0.81, "HSE06-D3(BJ)": -0.82, "rev-vdW-DF2": -1.01, "RPBE": -0.97, "ωB97M-V on a cluster": -0.78}], "agreement": {"margin": 0.03, "all methods but CCSD(T) on a cluster and RPBE and ωB97M-V on a cluster": {"on_each_member's_sign": {"agree": 6, "disagree": 0}, "on_each_pair's_order": {"agree": 15, "disagree": 0}}, "all methods": {"on_each_member's_sign": {"agree": 5, "disagree": 0, "too_close_to_tell": 1}, "on_each_pair's_order": {"agree": 15, "disagree": 0}}, "HSE06-D3(BJ) against r²SCAN+rVV10": {"on_each_member's_sign": {"agree": 6, "disagree": 0}, "on_each_pair's_order": {"agree": 15, "disagree": 0}, "mean_difference": 0.117, "mean_absolute_difference_as_percent_of_the_mean_size": 16.1, "mean_absolute_difference_in_changes_between_members_as_percent_of_their_mean_size": 4.2}, "rev-vdW-DF2 against r²SCAN+rVV10": {"on_each_member's_sign": {"agree": 6, "disagree": 0}, "on_each_pair's_order": {"agree": 15, "disagree": 0}, "mean_difference": -0.05, "mean_absolute_difference_as_percent_of_the_mean_size": 9.2, "mean_absolute_difference_in_changes_between_members_as_percent_of_their_mean_size": 9.5}, "RPBE against r²SCAN+rVV10": {"on_each_member's_sign": {"agree": 6, "disagree": 0}, "on_each_pair's_order": {"agree": 15, "disagree": 0}, "mean_difference": -0.0533, "mean_absolute_difference_as_percent_of_the_mean_size": 7.3, "mean_absolute_difference_in_changes_between_members_as_percent_of_their_mean_size": 4.4}, "CCSD(T) on a cluster against r²SCAN+rVV10": {"on_each_member's_sign": {"agree": 4, "disagree": 0, "too_close_to_tell": 1}, "on_each_pair's_order": {"agree": 10, "disagree": 0}, "mean_difference": 0.168, "mean_absolute_difference_as_percent_of_the_mean_size": 20.8, "mean_absolute_difference_in_changes_between_members_as_percent_of_their_mean_size": 6.7}, "ωB97M-V on a cluster against r²SCAN+rVV10": {"on_each_member's_sign": {"agree": 4, "disagree": 0, "too_close_to_tell": 1}, "on_each_pair's_order": {"agree": 10, "disagree": 0}, "mean_difference": 0.2, "mean_absolute_difference_as_percent_of_the_mean_size": 24.8, "mean_absolute_difference_in_changes_between_members_as_percent_of_their_mean_size": 7.6}}}]}